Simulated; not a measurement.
{"film": "amorphous In–Ga–Zn oxide (In:Ga:Zn = 2:1:1)", "defect": "an oxygen vacancy", "method": "Plane-wave PAW DFT in VASP 6.6.1, with the potentials In_d, Ga_d_GW, Zn, O and H, at 450 eV, in a periodic amorphous cell of about 72 metal atoms, made self-consistent at the one k-point (¼, ¼, ¼). Each run begins with a rough one in PBEsol, which in a charged cell gives a BRMIX warning, as it starts from neutral atoms. Every run is a single point at a structure that r²SCAN relaxed in our DFT code, in a cell that a learned potential had quenched. A defect's structure is a minimum from a search about one site. It needn't be the lowest there, nor its charge the stable one. The cell has one defect for about 100 O, and a uniform background cancels any charge. Its O are matched to the perfect film's by the least movement, which also names any vacant site, and a distance from the defect is from the nearest of that site and its H. r²SCAN and LAK are meta-GGAs, and HSE06 is a screened hybrid. A hyperfine coupling, as ESR or ENDOR sees it, is between the cell's one unpaired electron and a nucleus, with the atoms at rest, scalar relativity and no spin–orbit coupling. It has an isotropic (Fermi contact) part and a dipolar one, and its principal values include both. The core's polarisation is included for O, and left out for the metals. The nuclear g-factors are 5.586 for ¹H, −0.758 for ¹⁷O, 1.231 for ¹¹⁵In, 1.344 for ⁶⁹Ga and 0.350 for ⁶⁷Zn, from PySCF's table. An atom's spin is that within its own sphere, so the atoms' spins add up to less than one, and H's small sphere holds only about 37% of a neutral H atom's. The spread is the share of the atoms over which the spin lies, by the participation ratio of their spins' sizes. The pattern's standard deviation is that in field of all the ESR lines together, resolved splittings included, from the couplings of all the cell's In, Ga and H, taken as those isotopes, over all directions, at a g of 2 and in a much greater field. It isn't one line's width, and where one nucleus gives most of it, ESR may see separate lines. In, Ga and Zn count as bonded to O within 2.65, 2.35 and 2.5 Å, and to H within 2.45, 2.2 and 2.25, and H to O within 1.3.", "film's_making": "The film is modelled by 8 cubic, periodic and stoichiometric cells of 171 atoms, with no surface and no hydrogen of their own. A learned potential cooled each from a melt, at 10 K/ps from 1,900 to 700 K, at no pressure. r²SCAN relaxed the cells to zero pressure, though a cube keeps a shear stress of about 1 GPa, and aged them: it put a vacancy (neutral, and +2) or a proton at each O, or a hydride beside each metal atom, relaxed, undid that and relaxed again, and kept any form that was over 0.04 eV lower with no O–O or metal–metal bond. A wider search can still find lower ones. A sputtered or ALD film isn't made so, and its structure may differ.", "known_errors": "Such a form is almost never the stable one, and many sites have none. Of about 2,100, 99% lay over the mean of the two neighbouring charges in HSE06, and a neutral H atom by 1.7 to 3.2 eV. In eight small radicals in r²SCAN, each element's largest principal values were on average within 3% of those of PySCF with all electrons. In another, whose spin lies in a p orbital of O, r²SCAN's isotropic part there was 50% too large, and HSE06's 4%. At a Zn with spin in its d shell, the core's term that is left out can exceed the isotropic coupling. In six defects' cells in r²SCAN, four k-points moved the largest isotropic coupling by at most 3%, though in three the gap closed, so a larger cell, which wasn't tried, might not hold the electron so. LAK's and HSE06's values are at r²SCAN's structure, and would differ at their own. No second code has repeated a film.", "lab_check": "Against the largest principal values at ten nuclei, of interstitial Zn in ZnSe, H in CaF₂, muonium in MgO and the radicals ZnH, GaO and InO, HSE06's median miss was 5%, with eight within 30%, which passes our bars of 15% and three quarters. r²SCAN's was 5%, and LAK's 6%. But the only Ga and In among them, in GaO and InO, were 46 and 68% too small in HSE06, 30 and 44% in r²SCAN, and 10 and 12% in LAK. We found no measured coupling of a vacancy, or in a film.", "series": "Hyperfine couplings: oxygen vacancies in amorphous In–Ga–Zn oxide (In:Ga:Zn = 2:1:1)", "cell": {"name": "cell 5, site 170", "atoms_with_no_defect": "In36 Ga18 Zn18 O99", "side_Å": 13.19, "film's_density_g/cm³": 6.1}, "charge": "+1", "metals_about_the_vacant_site_in_the_perfect_film": "InGaZn", "atoms_within_4_Å_of_the_defect_or_described_below,_by_their_numbers_in_this_cell,_xyz_in_Å": "the vacant site: 0.00 0.00 0.00; Ga 53: 1.55 0.71 0.32; In 15: -1.20 0.64 -1.31; Zn 59: -0.92 0.19 1.73; O 126: 0.51 1.71 1.53; O 151: -2.35 -0.41 0.24; O 123: -0.62 -0.96 -2.58; O 122: 0.26 -1.06 2.61; O 87: 2.65 -0.50 1.16; O 133: -2.04 2.24 -0.11; O 107: 2.46 1.54 -1.03; O 140: 2.21 -1.14 -1.86; O 143: 1.04 -2.92 0.48; Ga 52: 1.71 -1.98 1.87; Zn 62: -0.69 3.27 0.93; Ga 40: 1.09 -0.93 -3.33; Ga 38: -2.98 -2.17 0.03; O 127: -2.32 1.03 2.71; In 20: 1.89 -3.18 -1.43; O 79: -2.13 1.65 -2.93; In 35: 1.23 2.75 3.44; In 17: -3.75 1.36 0.98", "electrons": "one more than O²⁻, OH⁻, H⁻ and H₂ need", "spin's_spread": {"r²SCAN": 0.057, "LAK": 0.054, "HSE06": 0.048}, "atom_with_the_most_spin_in_its_sphere": {"r²SCAN": "In 15", "LAK": "In 15", "HSE06": "In 15"}, "nuclei,_which_are_any_H_and_the_atoms_with_the_most_spin_or_contact_density": [{"nucleus": "¹¹⁵In of atom 15", "neighbours": "O at 2.12, 2.12, 2.17 and 2.20 Å; nearest metal Zn at 3.08 Å", "from_the_defect_Å": 1.89, "in_the_perfect_film": "O at 2.04, 2.11, 2.13, 2.15 and 2.19 Å; nearest metal Zn at 3.21 Å", "moved_from_there_Å": 0.24, "spin_in_s,_p_and_d": {"r²SCAN": "0.068 0.060 0.012", "LAK": "0.070 0.067 0.010", "HSE06": "0.079 0.062 0.012"}, "isotropic_coupling_MHz": {"r²SCAN": 2075, "LAK": 1998, "HSE06": 2204}, "principal_values_MHz": {"r²SCAN": [2005, 2011, 2208], "LAK": [1924, 1928, 2142], "HSE06": [2130, 2134, 2348]}}, {"nucleus": "⁶⁹Ga of atom 53", "neighbours": "O at 1.83, 1.84 and 1.88 Å; nearest metal Zn at 2.89 Å", "from_the_defect_Å": 1.74, "in_the_perfect_film": "O at 1.81, 1.83, 1.86 and 1.92 Å; nearest metal Zn at 2.72 Å", "moved_from_there_Å": 0.1, "spin_in_s,_p_and_d": {"r²SCAN": "0.039 0.056 0.012", "LAK": "0.038 0.054 0.012", "HSE06": "0.039 0.057 0.013"}, "isotropic_coupling_MHz": {"r²SCAN": 747, "LAK": 728, "HSE06": 726}, "principal_values_MHz": {"r²SCAN": [706, 708, 828], "LAK": [683, 685, 817], "HSE06": [684, 685, 808]}}, {"nucleus": "¹⁷O of atom 126", "neighbours_(and_how_many_O_each_metal_has)": "Ga at 1.88 Å (3 O), Zn at 2.06 Å (4 O), Zn at 2.09 Å (4 O), In at 2.30 Å (5 O)", "from_the_defect_Å": 2.35, "in_the_perfect_film": "Ga at 1.92 Å (4 O), Zn at 2.03 Å (4 O), Zn at 2.13 Å (4 O), In at 2.14 Å (5 O)", "moved_from_there_Å": 0.33, "spin_in_s,_p_and_d": {"r²SCAN": "0.007 0.065 0.000", "LAK": "0.007 0.068 0.000", "HSE06": "0.008 0.064 0.000"}, "isotropic_coupling_MHz": {"r²SCAN": -66.0, "LAK": -67.9, "HSE06": -67.2}, "principal_values_MHz": {"r²SCAN": [-52.9, -53.0, -92.0], "LAK": [-55.2, -55.6, -93.0], "HSE06": [-53.9, -54.2, -93.6]}}, {"nucleus": "¹⁷O of atom 123", "neighbours_(and_how_many_O_each_metal_has)": "Ga at 1.87 Å (4 O), Ga at 1.88 Å (4 O), In at 2.12 Å (4 O)", "from_the_defect_Å": 2.82, "in_the_perfect_film": "Ga at 1.85 Å (4 O), Ga at 1.86 Å (4 O), In at 2.15 Å (5 O)", "moved_from_there_Å": 0.15, "spin_in_s,_p_and_d": {"r²SCAN": "0.006 0.046 0.000", "LAK": "0.006 0.049 0.000", "HSE06": "0.006 0.045 0.000"}, "isotropic_coupling_MHz": {"r²SCAN": -49.7, "LAK": -51.1, "HSE06": -51.5}, "principal_values_MHz": {"r²SCAN": [-40.6, -40.7, -67.8], "LAK": [-42.1, -42.3, -68.9], "HSE06": [-42.3, -42.5, -69.6]}}, {"nucleus": "¹¹⁵In of atom 35", "neighbours": "O at 2.10, 2.12, 2.15, 2.30 and 2.44 Å; nearest metal Ga at 3.16 Å", "from_the_defect_Å": 4.57, "in_the_perfect_film": "O at 2.13, 2.14, 2.15, 2.18 and 2.31 Å; nearest metal Ga at 3.09 Å", "moved_from_there_Å": 0.15, "spin_in_s,_p_and_d": {"r²SCAN": "0.005 0.005 0.002", "LAK": "0.005 0.005 0.002", "HSE06": "0.005 0.005 0.002"}, "isotropic_coupling_MHz": {"r²SCAN": 155, "LAK": 130, "HSE06": 136}, "principal_values_MHz": {"r²SCAN": [148, 149, 167], "LAK": [123, 124, 143], "HSE06": [130, 130, 149]}}, {"nucleus": "¹¹⁵In of atom 17", "neighbours": "O at 2.13, 2.15, 2.21, 2.23, 2.27 and 2.37 Å; nearest metal Zn at 3.08 Å", "from_the_defect_Å": 4.11, "in_the_perfect_film": "O at 2.14, 2.16, 2.17, 2.21, 2.24 and 2.29 Å; nearest metal Zn at 3.13 Å", "moved_from_there_Å": 0.07, "spin_in_s,_p_and_d": {"r²SCAN": "0.002 0.001 0.000", "LAK": "0.001 0.000 0.000", "HSE06": "0.002 0.001 0.000"}, "isotropic_coupling_MHz": {"r²SCAN": 52.8, "LAK": 40.2, "HSE06": 52.7}, "principal_values_MHz": {"r²SCAN": [51.9, 52.1, 54.6], "LAK": [39.2, 39.6, 41.7], "HSE06": [51.6, 51.8, 54.7]}}], "ESR_pattern's_standard_deviation_mT": {"whole": {"r²SCAN": 215.9, "LAK": 207.8, "HSE06": 228.8}, "without_the_nucleus_that_adds_most": {"r²SCAN": 34.7, "LAK": 32.6, "HSE06": 33.1}}, "run_times": ["r²SCAN single point with spin, and hyperfine couplings, in VASP (170 atoms): 2,684 s on 16 vCPUs (AMD EPYC).", "LAK single point with spin, and hyperfine couplings, in VASP (170 atoms): 2,248 s on 16 vCPUs (Intel Xeon).", "HSE06 single point with spin, and hyperfine couplings, in VASP (170 atoms): 2,408 s on 32 vCPUs (Intel Xeon)."]}